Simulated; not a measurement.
{"formula": "BaMg2PtGa", "space_group": "I4mm", "property": "Bader charges", "method": {"name": "r²SCAN, with Bader's analysis of the density", "program": "our DFT code", "known_error": "In our tests on over 100 crystals, our DFT code's and VASP's mean charges of an element differed by 0.01 e in the median, and by about 0.3 e at most, in perchlorates, where our DFT code's match a calculation with all the electrons."}, "notes": ["A Bader charge is not an oxidation state: in a salt it's usually smaller, and in an alloy it also counts how the atoms share the space.", "Our own script averages the atoms' charges, and gives any maximum of the density on a bond between two like atoms of a non-metal or metalloid to those atoms.", "Electrons between the atoms, as in an electride, count as an atom's unless the density has a maximum there.", "The values leave out spin–orbit coupling."], "values": {"mean_charges_e": {"Ba": 1.22, "Mg": 1.39, "Pt": -2.43, "Ga": -1.57}, "mean_basin_volumes_Å3": {"Ba": 27.2, "Mg": 8.5, "Pt": 41.2, "Ga": 36.2}}, "structure": {"cell": {"a": 4.564, "c": 11.682}, "sites": [["Ba", "2a", 0, 0, 0], ["Mg", "4b", 0, 0.5, 0.2431], ["Pt", "2a", 0, 0, 0.6111], ["Ga", "2a", 0, 0, 0.3923]], "relaxed_in": "r²SCAN", "starting_structure": "a calculated one from the Open Quantum Materials Database"}, "ground_state": {"method": "r²SCAN", "program": "our DFT code", "energy_above_hull_meV_per_atom": 76, "magnetic_order": "none"}, "run_times": {"this_property": ["Our DFT code, r²SCAN single point with Bader charges (5 atoms, 864 k-points): 20 s on 4 vCPUs (AMD EPYC)."]}}